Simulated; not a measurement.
{"formula": "K2BaCeS4", "space_group": "Imma", "property": "spin–orbit splittings at the band edges", "method": {"name": "r²SCAN with spin–orbit coupling", "program": "dft", "known_error": "In our tests on 11 semiconductors with no atom heavier than tellurium, r²SCAN's split-off energies were typically 5% under the measured ones (in Carrier and Wei, arXiv:cond-mat/0403409), while its gaps are usually too narrow, and its spin splittings have had only one test against measurement (Sakano et al., arXiv:1205.3005)."}, "notes": ["The bands, and so the gap, were made self-consistent with spin–orbit coupling, with no atom moved.", "The crystal has an inversion, which with time reversal keeps every level twofold, so no band's spins are split.", "Coordinates of k are in the reciprocal axes of the conventional cell.", "The remaining notes are on the crystal's structure and ground state.", "r²SCAN leaves the 4f electron of trivalent Ce at the Fermi level, which can make an insulator a metal. A partly filled 4f shell has several states in r²SCAN, and a calculation can end in one that is up to 0.1 eV per atom above the lowest."], "caution": "The crystal's structure or ground state is in some doubt; see the notes after the results.", "values": {"r²SCAN_gap_without_the_coupling_eV": 1.09, "r²SCAN_gap_with_the_coupling_eV": 0.95, "valence_top_at": "zone-boundary point k = (0, 0, 1)", "conduction_bottom_at": "zone-boundary point k = (0, 0.5, 0.5)", "valence_spin_splitting_meV": 0, "valence_spin_splitting_coefficient_α_eV_Å": 0, "conduction_spin_splitting_meV": 0, "conduction_spin_splitting_coefficient_α_eV_Å": 0}, "structure": {"cell": {"a": 8.514, "b": 8.906, "c": 12.368}, "sites": [["K", "4a", 0, 0, 0], ["K", "4c", 0.25, 0.25, 0.25], ["Ba", "4b", 0, 0, 0.5], ["Ce", "4d", 0.25, 0.25, 0.75], ["S", "8h", 0, 0.0417, 0.7492], ["S", "8i", 0.2471, 0.25, 0.5321]], "relaxed_in": "r²SCAN+rVV10", "starting_structure": "a calculated one from the Alexandria database"}, "ground_state": {"method": "r²SCAN+rVV10", "program": "dft", "energy_above_hull_meV_per_atom": 33, "magnetic_order": "none"}, "notes_on_the_results": {"notes": ["Without the coupling, neither edge is a threefold level that lies clear of the other bands, so no split-off energy is given.", "The remaining notes are on the crystal's structure and ground state.", "At its size, the gap in r²SCAN+rVV10 is typically 20 to 40% too narrow, by our tests, and can be under half the real one.", "Its Ce comes out tetravalent, with no moment, which is doubtful in a compound without N, O, F or Cl: in our tests Ce was trivalent in all 30 such compounds that had a gap and a measured structure, though most of their formulas ask for that. So the real crystal, if it exists, may have moments on Ce, and then a narrower gap or none, whatever the method's usual error."]}, "run_times": {"this_property": ["r²SCAN single point, 2 runs (16 atoms): 14 s (3×3×3 k-mesh) and 28 s (108 k-points) on 4 vCPUs (Intel Xeon).", "r²SCAN single point with band energies, 2 runs (16 atoms, 3×3×3 k-mesh): 12 s (bands at 29 k-points) and 14 s (bands at 56 k-points) on 16 vCPUs (Intel Xeon).", "r²SCAN single point with band energies (16 atoms, 3×3×3 k-mesh, bands at 11 k-points): 13 s on 4 vCPUs (AMD EPYC).", "r²SCAN+SOC single point with band energies (16 atoms, 3×3×3 k-mesh, with a search for the band edges over many further k-points): 26 s on 16 vCPUs (Intel Xeon).", "Together these used 18 vCPU-minutes."]}}